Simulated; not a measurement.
{"formula": "LaPuO5", "space_group": "C2/c", "property": "effective masses", "method": {"name": "r²SCAN without spin–orbit coupling or phonons, as the bare bands' conductivity masses, averaged over each edge's carriers at 300 K", "program": "The DFT code and BoltzTraP2 26.3.1", "known_error": "We have no test on magnets or on bands as narrow as its electrons', whose masses depend strongly on the functional, and whose real carriers often hop as small polarons."}, "notes": ["A carrier's mass is the harmonic mean over directions.", "The distance to the next band is the least at one k-point, among the states within 0.1 eV of the edge.", "The moments are held in their order, which a real crystal may have lost at 300 K. Another order, even of nearly the same energy, can halve or double a heavy mass.", "In reality an actinide's 5f bands are much changed by spin–orbit coupling and by correlation, which are left out, so the figures for any edge that is made of them are only a rough guide.", "The remaining notes are on the crystal's structure and ground state.", "A partly filled 5f shell has several states in r²SCAN, and a calculation can end in one that is up to 0.1 eV per atom above the lowest, with another gap and another ranking of the magnetic orders.", "r²SCAN puts the filled 5f levels of plutonium too high and the empty ones too low, so the real gap may be much wider than r²SCAN's, as it was by 1.5 to 2 eV in our tests of three dioxides.", "With spin–orbit coupling a gap in r²SCAN is usually too narrow, so it needn't be nearer the real one than the gap without.", "r²SCAN can choose the wrong magnetic order, or give one to a crystal that really has none."], "caution": "Some of these results are doubtful; see the notes after them.", "values": {"electron_mass_mₑ": 3.7, "electron_masses_by_direction_mₑ": {"along c": 2.0, "along b": 3.7, "normal to the bc plane": 18}, "electron_density_of_states_mass_mₑ": 5.5, "effective_density_of_conduction_states_at_300_K_per_cm3": 3.2e+20, "distance_to_the_next_conduction_band_of_its_spin_eV": 0.0, "hole_mass_mₑ": 2.7, "hole_masses_by_direction_mₑ": {"normal to the bc plane": 1.4, "along c": 3.9, "along b": 7.0}, "hole_density_of_states_mass_mₑ": 4.4, "effective_density_of_valence_states_at_300_K_per_cm3": 2.3e+20, "distance_to_the_next_valence_band_of_its_spin_eV": 0.0}, "structure": {"cell": {"a": 9.49, "b": 6.689, "c": 8.237, "beta": 115.74}, "sites": [["La", "4e", 0, 0.4549, 0.25], ["Pu", "4a", 0, 0, 0], ["O", "4e", 0, 0.0934, 0.25], ["O", "8f", 0.0048, 0.2935, 0.9681], ["O", "8f", 0.2172, 0.0078, 0.6103]], "relaxed_in": "r²SCAN", "starting_structure": "a calculated one from the Alexandria database"}, "ground_state": {"method": "r²SCAN", "program": "dft", "energy_above_hull_meV_per_atom": 52, "magnetic_order": "antiferromagnetic"}, "notes_on_the_results": {"notes": ["The gap of these bands, 1.75 eV, is well under HSE06's, 3.04, so their edges may be other states than the real ones, or have other shapes.", "The magnetic cell is twice as large as the crystal's primitive cell. That folds the bands, so the next band can be the same one, brought from another wavevector.", "The remaining notes are on the crystal's structure and ground state.", "The ground state's moments on plutonium are the spins alone, without the orbital moments that spin–orbit coupling brings. The real moments on plutonium, and their order, may be quite different, or they may vanish."]}, "run_times": {"this_property": ["r²SCAN single point with band energies, 7 runs (28 atoms, 96 k-points, spin-polarised): from 2.1 min (bands at 61 k-points) to 6.8 min (bands at 160 k-points) on 16 vCPUs, summing to 24 min.", "BoltzTraP2, band interpolation and Boltzmann transport (28 atoms, 38 bands, 589 irreducible k-points): 13 s on 4 vCPUs (Intel Xeon).", "Together these used 6.3 vCPU-hours."]}}